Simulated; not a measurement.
{"material": "amorphous Si oxynitride with 15% N", "nominal_atomic_percent": {"N": 9.76, "O": 55.28, "Si": 34.96}, "how_its_cells_were_made": "The learned potential PET-MAD-S 1.6 cooled 6 melts of about 102 atoms (starting temperature 3900 to 4500 K) at 86 to 99 K/ps, with its pressure corrected to DFT's, to 45% of their starting temperature, and then to 300 K in a few ps. VASP, in r²SCAN+rVV10 without spin, then relaxed each glass's atoms and volume at 0 K. Springs kept the hot anions from pairing. So fast a quench leaves more disorder than a real glass has, and the composition may really crystallise or unmix.", "cell": "Number 3 of 6. One cell's values scatter about the glass's.", "atoms_in_the_cell": {"N": 10, "O": 57, "Si": 36}, "structure": {"method": "A learned potential's quench, last relaxed in r²SCAN+rVV10 by our DFT code.", "cubic_cell_side_angstrom": 10.975, "positions_angstrom": {"N": [[4.06, 2.2, 6.91], [6.28, 10.89, 10.55], [6.11, 1.81, 8.16], [5.29, 6.27, 1.9], [1.89, 2.02, 4.96], [8.94, 9.23, 4.41], [2.73, 4.62, 6.07], [4.9, 6.42, 10.03], [9.25, 6.19, 9.02], [3.06, 4.97, 0.61]], "O": [[2.92, 2.6, 2.4], [10.09, 3.45, 9.35], [1.62, 0.33, 1.3], [1.99, 9.05, 0.11], [8.17, 8.74, 10.17], [3.52, 10.66, 9.62], [0.32, 4.76, 1.74], [8.98, 3.84, 2.33], [2.51, 9.22, 2.83], [1.04, 9.79, 8.75], [7.18, 2.0, 2.94], [4.29, 1.61, 0.29], [2.78, 5.35, 8.8], [1.74, 3.09, 7.66], [7.14, 6.31, 7.27], [5.88, 8.46, 0.47], [10.28, 0.82, 8.68], [10.06, 7.4, 0.29], [9.13, 4.62, 6.82], [10.45, 9.18, 2.27], [0.64, 5.29, 10.32], [6.98, 7.71, 3.35], [5.24, 10.48, 6.89], [2.52, 6.88, 4.4], [3.96, 4.89, 3.52], [5.6, 4.34, 7.02], [8.14, 3.25, 4.87], [0.45, 2.22, 2.63], [4.85, 1.13, 2.9], [5.66, 6.25, 4.99], [0.63, 8.64, 4.51], [6.05, 1.41, 5.28], [10.36, 2.39, 5.81], [1.08, 7.22, 2.23], [6.58, 10.38, 3.77], [3.14, 8.21, 8.84], [7.32, 8.88, 6.44], [4.6, 3.74, 9.44], [7.49, 6.43, 0.15], [7.85, 9.6, 1.7], [10.23, 4.71, 4.4], [0.43, 5.32, 7.77], [10.85, 0.19, 4.23], [0.86, 0.34, 6.67], [4.07, 10.21, 1.13], [1.41, 2.89, 0.26], [1.61, 4.37, 3.75], [9.87, 9.7, 7.03], [9.36, 7.25, 6.38], [5.78, 8.61, 8.63], [8.19, 1.75, 9.89], [9.62, 6.52, 2.66], [4.59, 6.76, 7.27], [6.94, 4.87, 3.33], [5.15, 3.58, 1.65], [10.35, 1.41, 0.25], [7.5, 10.64, 8.25]], "Si": [[2.72, 5.28, 4.51], [1.73, 7.97, 3.52], [1.91, 4.73, 7.59], [6.19, 6.29, 3.43], [7.59, 9.2, 3.29], [7.75, 3.48, 3.32], [0.72, 1.67, 1.1], [5.91, 6.86, 0.4], [8.73, 7.19, 10.35], [10.08, 4.95, 2.79], [0.43, 1.21, 5.39], [3.83, 5.08, 10.0], [1.73, 2.79, 3.45], [4.25, 4.92, 1.91], [4.59, 7.51, 8.71], [6.21, 0.96, 3.74], [6.45, 9.62, 7.56], [7.02, 0.86, 9.25], [5.75, 5.89, 6.57], [7.11, 9.48, 0.23], [8.73, 6.11, 7.35], [10.52, 7.6, 1.81], [10.96, 10.61, 7.83], [2.64, 2.83, 6.3], [5.08, 3.16, 8.01], [9.52, 3.75, 5.51], [10.48, 9.64, 3.85], [1.37, 4.49, 0.54], [5.36, 1.12, 6.72], [2.5, 9.94, 1.38], [9.79, 1.9, 9.77], [2.4, 9.45, 9.55], [4.58, 0.07, 10.82], [8.9, 8.78, 6.08], [4.35, 2.18, 1.79], [10.54, 5.01, 9.15]]}}, "density": {"method": "The volume that VASP's r²SCAN+rVV10 gave after the learned potential's quench.", "known_error": "It was 4% from the measured density (root mean square) in 45 oxide glasses and dense films.", "g_per_cm3": 2.59}, "thermal_conductivity": {"method": "Calculated by the harmonic theory of Allen and Feldman, in r²SCAN+rVV10 without spin, by our plane-wave PAW DFT code. That relaxed the cell's atoms again at its volume, to 0.003 eV/Å, and found its force constants by perturbation theory, at 500 eV and Γ. They were interpolated to 4×4×4 wavevectors, with the long-ranged forces of the Born charges. A mode's diffusivity sums its couplings to the others by the heat flux, and we gave that sum's delta function a Gaussian's standard deviation of 1.6 meV, which is four spacings of the lower half of the modes. The modes have Bose–Einstein statistics, and the structure is frozen at every temperature. Anharmonicity, the long free paths of sound waves, any electrons' heat and a film's interfaces are left out.", "known_error": "It usually reads low, and it failed its check on films. For about 55 bulk oxide glasses at room temperature, it gave a median 0.8 of the measured value, and 0.65 to 1.1 for eight in ten. About a quarter of those were measured as diffusivities, which we multiplied by our own heat capacities. For 19 oxide and nitride films the median was 0.8 too, but that range was 0.5 to 1.6, and it predicted the changes between one laboratory's films no better than assuming none. In–Zn and In–Ga–Zn oxides read 0.45 to 0.75, and no oxide of Hf or Zr could be checked. Other temperatures are nearly unchecked, and the cold values can be much lower still, as Si₃N₄'s was at 100 K.", "at_300_k_w_per_m_k": 1.11, "along_x_y_and_z_at_300_k_w_per_m_k": [1.02, 1.21, 1.11], "by_temperature_w_per_m_k": {"100 K": 0.482, "150 K": 0.716, "200 K": 0.887, "250 K": 1.01, "300 K": 1.11, "400 K": 1.25, "500 K": 1.33, "600 K": 1.39}}, "dielectric_response": {"method": "Perturbation theory in r²SCAN+rVV10 by our DFT code, on a shifted 2×2×2 mesh, with the ions' part from the harmonic modes at Γ. One soft mode can dominate that part in a cell.", "known_error": "These weren't themselves checked against measurements. In 356 oxide cells both constants were a median 2% above those of a method in VASP, whose static constant erred by about 25% against measured oxides. That one was 1.6 to 1.8 times too high for five of nine films with much La or Zr, and only 0.4 to 0.6 of the four highest measured constants, those of Nb₂O₅, SrTa₂O₆, LaLuO₃ and a bismuth borate.", "electronic_dielectric_constant": 2.53, "static_dielectric_constant": 4.8, "mean_born_charges_e": {"N": -2.06, "O": -1.7, "Si": 3.27}}, "run_times": ["r²SCAN+rVV10 relaxation, perturbation theory with a field and Allen–Feldman sums in our DFT code (103 atoms): 329 s on 16 vCPUs (AMD EPYC)."]}